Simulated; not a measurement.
{"formula": "Ti2FePdSb2", "space_group": "I-42d", "property": "phonon spectrum", "method": {"name": "harmonic phonons by finite displacements in r²SCAN", "program": "The DFT code for the forces and phonopy 4.13 for the interpolation, with our own scripts for the force constants and sums", "known_error": "In our tests of r²SCAN on magnetic insulators, mostly with a U, the highest optical frequency at Γ, without any longitudinal shift, was typically 1% from the measured one and at worst 35% (17 crystals), and the entropy, which lacks the spins' part, up to 22% too low (4)."}, "notes": ["The force constants are from frozen waves at 4 distinct wavevectors, on a superlattice that is at least 12 Å across.", "The sums over the modes are given whether or not the crystal survives to each temperature, and leave out anharmonicity, thermal expansion and the spins' part.", "The forces are those of its calculated ferrimagnetic order at 0 K.", "An instability between the calculated wavevectors could be missed, as could a weak one to a uniform strain.", "The Debye temperature is that of a Debye spectrum with the same mean frequency, and can lie far from the usual one, which rests on the sound waves.", "The dispersion's lines are in the reciprocal axes of the conventional cell, and run from Γ up to the wave that doubles the primitive cell. A point with * is interpolated, which is least sure for the lowest branches, and can make a real mode imaginary. Without the LO–TO splitting, its longitudinal modes may be too low at ζ = 0, and any interpolated point is less sure.", "Wavevectors q are in the reciprocal axes of the conventional cell.", "The values leave out spin–orbit coupling.", "The remaining notes are on the crystal's structure and ground state.", "r²SCAN's large moments can open a gap in a chalcogenide or pnictide of Fe, Co or Ni that is really a metal, as FeSe is, though a real gap may also be over twice as wide.", "r²SCAN can choose the wrong magnetic order, or give one to a crystal that really has none."], "caution": "Some of these results are doubtful; see the notes after them.", "structure": {"cell": {"a": 6.061, "c": 11.979}, "sites": [["Ti", "8d", 0.2342, 0.25, 0.125], ["Fe", "4a", 0, 0, 0], ["Pd", "4b", 0, 0, 0.5], ["Sb", "8d", 0.7635, 0.25, 0.125]], "relaxed_in": "r²SCAN", "starting_structure": "a calculated one from the Open Quantum Materials Database"}, "values": {"has_imaginary_modes": false, "highest_frequency_cm-1": 309, "optical_frequencies_at_gamma_cm-1": [106, 106, 106, 114, 122, 130, 131, 132, 132, 171, 172, 172, 172, 196, 196, 200, 200, 214, 220, 220, 232, 235, 248, 248, 250, 254, 256, 256, 264, 266, 267, 270, 270], "frequencies_at_zone_boundary_cm-1": {"q = (0, 0, 1)": [66, 66, 76, 76, 104, 104, 106, 106, 129, 129, 132, 132, 179, 179, 179, 179, 185, 185, 194, 194, 215, 215, 234, 234, 242, 242, 246, 246, 259, 259, 262, 262, 276, 276, 291, 291], "q = (1/2, 0, 1/2)": [76, 80, 85, 88, 106, 109, 118, 119, 124, 136, 138, 141, 169, 173, 179, 182, 187, 192, 195, 198, 215, 217, 225, 228, 238, 239, 242, 244, 253, 255, 256, 259, 266, 266, 280, 309], "q = (1/2, 1/2, 0)": [92, 92, 98, 98, 100, 100, 109, 109, 141, 141, 163, 163, 176, 176, 186, 186, 190, 190, 195, 195, 204, 204, 227, 227, 230, 230, 241, 241, 246, 246, 256, 256, 278, 278, 281, 281]}, "dispersion_cm-1": {"(ζ, 0, 0)": {"ζ = 0": [0, 0, 0, 106, 106, 106, 114, 122, 130, 131, 132, 132, 171, 172, 172, 172, 196, 196, 200, 200, 214, 220, 220, 232, 235, 248, 248, 250, 254, 256, 256, 264, 266, 267, 270, 270], "ζ = 1/2*": [68, 72, 99, 101, 101, 103, 110, 122, 128, 128, 144, 149, 167, 172, 176, 181, 192, 196, 197, 199, 201, 222, 225, 227, 232, 238, 243, 249, 253, 254, 258, 258, 263, 271, 282, 306], "ζ = 1": [66, 66, 76, 76, 104, 104, 106, 106, 129, 129, 132, 132, 179, 179, 179, 179, 185, 185, 194, 194, 215, 215, 234, 234, 242, 242, 246, 246, 259, 259, 262, 262, 276, 276, 291, 291]}, "(ζ, ζ, 0)": {"ζ = 0": [0, 0, 0, 106, 106, 106, 114, 122, 130, 131, 132, 132, 171, 172, 172, 172, 196, 196, 200, 200, 214, 220, 220, 232, 235, 248, 248, 250, 254, 256, 256, 264, 266, 267, 270, 270], "ζ = 1/4*": [54, 56, 90, 107, 107, 108, 109, 120, 120, 133, 144, 146, 172, 173, 177, 178, 191, 197, 200, 200, 214, 215, 223, 224, 232, 236, 239, 248, 249, 258, 259, 264, 266, 270, 280, 283], "ζ = 1/2": [92, 92, 98, 98, 100, 100, 109, 109, 141, 141, 163, 163, 176, 176, 186, 186, 190, 190, 195, 195, 204, 204, 227, 227, 230, 230, 241, 241, 246, 246, 256, 256, 278, 278, 281, 281]}, "(0, 0, ζ)": {"ζ = 0": [0, 0, 0, 106, 106, 106, 114, 122, 130, 131, 132, 132, 171, 172, 172, 172, 196, 196, 200, 200, 214, 220, 220, 232, 235, 248, 248, 250, 254, 256, 256, 264, 266, 267, 270, 270], "ζ = 1/2*": [39, 39, 70, 95, 95, 107, 111, 118, 118, 128, 131, 139, 171, 176, 176, 179, 188, 188, 206, 209, 210, 210, 229, 229, 242, 244, 244, 252, 256, 257, 257, 264, 266, 275, 275, 290], "ζ = 1": [66, 66, 76, 76, 104, 104, 106, 106, 129, 129, 132, 132, 179, 179, 179, 179, 185, 185, 194, 194, 215, 215, 234, 234, 242, 242, 246, 246, 259, 259, 262, 262, 276, 276, 291, 291]}}, "density_of_states": {"bin_width_cm-1": 20, "percent_of_modes": [0, 0, 1, 3, 6, 12, 6, 5, 8, 12, 8, 11, 15, 8, 4, 1]}, "mean_frequency_cm-1": 188, "mean_frequency_by_element_cm-1": {"Ti": 218, "Fe": 230, "Pd": 159, "Sb": 152}, "debye_temperature_of_the_mean_frequency_K": 361, "widest_gap_cm-1": 0, "zero_point_energy_meV_per_atom": 35.0, "vibrational_free_energy_meV_per_atom": {"50 K": 35, "100 K": 32, "200 K": 16, "298 K": -10, "600 K": -134, "1000 K": -356}, "vibrational_entropy_J_per_K_mol_atoms": {"50 K": 2.1, "100 K": 8.7, "200 K": 21.3, "298 K": 30.2, "600 K": 46.9, "1000 K": 59.5}, "isochoric_heat_capacity_J_per_K_mol_atoms": {"50 K": 5.2, "100 K": 14.1, "200 K": 21.2, "298 K": 23.1, "600 K": 24.5, "1000 K": 24.8}, "isochoric_specific_heat_at_298_K_J_per_g_K": 0.277, "mean_on_site_force_constant_N_per_m": {"Ti": 141, "Fe": 185, "Pd": 176, "Sb": 191}, "rms_displacement_along_one_axis_at_298_K_Å": {"Ti": 0.072, "Fe": 0.068, "Pd": 0.068, "Sb": 0.067}, "rms_displacement_along_one_axis_at_0_K_Å": {"Ti": 0.042, "Fe": 0.039, "Pd": 0.034, "Sb": 0.033}, "rms_displacement_by_axis_at_298_K_Å": {"Ti": {"c": 0.072, "perpendicular to c": 0.072}, "Fe": {"c": 0.067, "perpendicular to c": 0.068}, "Pd": {"c": 0.069, "perpendicular to c": 0.068}, "Sb": {"c": 0.067, "perpendicular to c": 0.067}}}, "ground_state": {"method": "r²SCAN", "program": "dft", "energy_above_hull_meV_per_atom": 0, "magnetic_order": "ferrimagnetic"}, "notes_on_the_results": {"notes": ["Those differ slightly, which adds to the error of any difference between the runs, and can by itself fail a check.", "No Born charges could be had, so the LO–TO splitting is left out near Γ, and the top of each band of modes may be too low. So may the highest frequency, and any gap between the bands may be too wide or not be real.", "The zone's boundary is listed only where a wave doubles the cell. The softest mode there has 51% of its kinetic energy on Sb, 19% on Ti, 18% on Pd and 12% on Fe, and moves the atoms mostly perpendicular to c.", "The spectrum has no gap wider than 6 cm⁻¹."]}, "run_times": {"this_property": ["r²SCAN single point (12 atoms, 256 k-points, spin-polarised): 92 s on 4 vCPUs (AMD EPYC).", "r²SCAN single point, 47 runs (spin-polarised): from 69 s (12 atoms, 256 k-points) to 4.8 min (24 atoms, 128 k-points) on 16 vCPUs (AMD EPYC), summing to 2.6 h.", "PBEsol+U single point, 12 runs (12 atoms, spin-polarised): from 10 s (3×3×3 k-mesh, light settings) to 67 s (392 k-points) on 4 vCPUs (AMD EPYC), summing to 5.5 min.", "PBEsol+U search for the lowest filling of the orbitals, 2 runs (12 atoms, 16 k-points, spin-polarised, light settings): 15 to 42 s each on 4 vCPUs (AMD EPYC).", "PBEsol+U relaxation (12 atoms, 200 k-points, spin-polarised, 7 steps): 29 s on 16 vCPUs (AMD EPYC).", "PBEsol+U single point (12 atoms, 3×3×3 k-mesh, spin-polarised, light settings): 21 s on 4 vCPUs (AMD EPYC).", "PBEsol+U single point with band energies (12 atoms, 392 k-points, bands at 99 k-points, spin-polarised): 36 s on 16 vCPUs (AMD EPYC).", "phonopy, phonon spectrum and thermal properties from given force constants (12 atoms): 2 s on 4 vCPUs (Intel Xeon).", "phonopy, phonon density of states from given force constants (12 atoms): 1 s on 4 vCPUs (Intel Xeon).", "phonopy, phonon dispersion from given force constants (12 atoms): 1 s on 4 vCPUs (Intel Xeon).", "Together these used 42 vCPU-hours."]}}